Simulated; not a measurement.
{"property": "binding energies and charge levels of a defect pair", "host": "rhombohedral LaAlO₃", "formula": "LaAlO3", "space_group": "R-3c", "defect": "Mg on a site of Al next to a vacancy of O", "symbol": "Mg_Al–v_O", "method": "The defects' values and the gaps are calculated by DFT, and not measured. The main ones are the hybrid HSE06's, with PBE0's and r²SCAN's beside them where those were obtained. The program is the DFT code, a plane-wave PAW code, at 420 eV, with one mean-value k-point in each supercell. In every functional the cell is held at r²SCAN's lattice, and the host's sites and the distances between them are r²SCAN's. At each charge r²SCAN relaxed many starts in the small cell (sites, bonds made or broken, spins and random moves), and the best of those in the main cell. HSE06 then relaxed the best few at the charges that might be stable, with further starts where a carrier might settle on one atom. PBE0, whose gap is wider, relaxed HSE06's lowest states again. Charged cells have Kumagai and Oba's correction (Phys. Rev. B 89, 195205), by our own code, with the static permittivity. Band edges are the perfect crystal's in the same functional, a hybrid's from a coarse mesh plus r²SCAN's change to a fine one, and they aren't shifted to the measured gap. A hybrid's band edges have the atoms where its own relaxed perfect supercell has them. As a check of the size, r²SCAN's lowest structures were relaxed again in the large cell. There is no spin–orbit coupling, dispersion term or vibrational energy. Each run's spin is collinear and fixed. Open shells with no net spin were tried only on dangling bonds in a covalent crystal, or where some moments had turned over by themselves. Holes on separate anions were mostly tried only with parallel spins, so their net spin is undecided.", "known_error": "Against 60 measured levels of pairs, most of them in Si and none a deep one in an oxide, this method's HSE06 missed by 0.09 eV on average and by at most 0.42, so close levels or spins may be in the wrong order, and 14 of the 60 came out metastable or at or beyond a band's edge. Against 18 measured binding energies HSE06 missed by 0.21 eV on average and by at most 0.74, nearly always binding too strongly. Other functionals' values weren't checked against measurements. Levels in wide-gap oxides and nitrides are probably less sure, since they move with the share of exact exchange. The large cell moved about 95% of r²SCAN's levels and bindings by 0.09 eV or less, though it tends to move a layered host's further. Searching 61 defects again, with three times the random moves, found a lower state in HSE06 for 5 of them, by 0.2 to 0.5 eV, and at 7 of 183 stable charges.", "definitions": "The two parts are nearest neighbours of their kinds of site, and an interstitial lies beside its partner or on an atom beside it. A binding energy is the separate parts' energy less the pair's, so it's positive where they attract. At a fixed charge the parts share it in the cheapest way that their counted states allow, which may leave a hole (h⁺) or an electron (e⁻) to the crystal. At a given Fermi level each has its own stable charge, and electrons come and go at that level. A neutral defect is the lowest of its neutral state and its charged ones with their carriers given to the crystal, at the band's edge or self-trapped. Each charge has the lowest sites, shape and spin that were found for it, so a level may join states on unlike sites. Levels are thermodynamic. Stable charges, structures and unlabelled values are HSE06's. A level at or just beyond an edge is of a localised state, and may lie inside the real gap, above all where HSE06's is too narrow. Another functional's values are for the same charges, from its own valence band, and may lie outside its own gap. They're left out where no such state was obtained in it, or its lowest isn't counted. A state isn't counted if a carrier has over 30% of its weight spread on the far half of the atoms, so shallow, hydrogen-like levels are missing, and such a donor or acceptor shows as charged across the gap. Nor is one in which the host breaks down at an extreme charge, by joining its anions with more holes than the parts bring or by further atoms leaving their sites, though most that have a milder charge's shape do count, as do most pairs with v_O at +2. Such states weren't searched in full. A state's energy is its cell's less the perfect cell's, with its electrons exchanged at the valence band's top and no reservoir for its atoms. Its nearest atoms are in Å from its middle. An atom's moment is the spin in its share of the cell, which can be a neighbour's dangling bond's. A small v is a vacancy.", "notes_with_values_in_HSE06_unless_they_name_another_method": ["Some of these results are doubtful; see the notes after them."], "band_gap_eV": {"HSE06": 5.46, "PBE0": 6.2, "r2SCAN": 4.4}, "binding_energies": {"at_fixed_charge": [{"reaction": "Mg_Al(0) + v_O(+2) → Mg_Al–v_O(+2)", "binding_eV": {"HSE06": 0.28, "PBE0": 0.28}}, {"reaction": "Mg_Al(-1) + v_O(+2) → Mg_Al–v_O(+1)", "binding_eV": {"HSE06": 0.44, "PBE0": 0.44, "r2SCAN": 0.44, "r2SCAN_in_the_large_cell": 0.46}}, {"reaction": "Mg_Al(-1) + v_O(+1) → Mg_Al–v_O(0)", "binding_eV": {"HSE06": 0.32, "PBE0": 0.33, "r2SCAN": 0.33, "r2SCAN_in_the_large_cell": 0.32}}, {"reaction": "Mg_Al(-1) + v_O(0) → Mg_Al–v_O(-1)", "binding_eV": {"HSE06": 0.11, "PBE0": 0.1, "r2SCAN": 0.12, "r2SCAN_in_the_large_cell": 0.11}}], "by_fermi_level_in_HSE06": [{"fermi_level": "the valence band's top", "reaction": "Mg_Al(+2) + v_O(+2) + 2 e⁻ → Mg_Al–v_O(+2)", "binding_eV": {"HSE06": -0.05}}, {"fermi_level": "mid-gap", "reaction": "Mg_Al(-1) + v_O(+2) → Mg_Al–v_O(+1)", "binding_eV": {"HSE06": 0.44}}, {"fermi_level": "the conduction band's bottom", "reaction": "Mg_Al(-1) + v_O(0) → Mg_Al–v_O(-1)", "binding_eV": {"HSE06": 0.11}}], "between_neutral_defects_in_HSE06": {"binding_eV": {"HSE06": 3.95}, "with_their_carriers_in_the_crystal": []}, "further_apart_in_r2SCAN": {"charge": 1, "about": "Some pairings beyond nearest neighbours, on the nearest pair's kinds of site, each relaxed once at its spin, with no search. A negative energy means that it's bound more strongly.", "pairings": [{"sites_apart_Å": 4.14, "energy_above_the_nearest_pair_eV": {"r2SCAN": 0.11}}, {"sites_apart_Å": 4.14, "energy_above_the_nearest_pair_eV": {"r2SCAN": 0.13}}, {"sites_apart_Å": 4.34, "energy_above_the_nearest_pair_eV": {"r2SCAN": 0.1}}, {"sites_apart_Å": 4.35, "energy_above_the_nearest_pair_eV": {"r2SCAN": 0.11}}]}}, "stable_charges_in_HSE06": [2, 1, 0, -1], "charge_transition_levels": [{"transition": "(+2/+1)", "above_valence_band_eV": {"HSE06": 0.13, "PBE0": 0.5}, "below_conduction_band_in_HSE06_eV": 5.33}, {"transition": "(+1/0)", "above_valence_band_eV": {"HSE06": 3.65, "PBE0": 4.03, "r2SCAN": 2.85, "r2SCAN_in_the_large_cell": 2.88}, "below_conduction_band_in_HSE06_eV": 1.82}, {"transition": "(0/-1)", "above_valence_band_eV": {"HSE06": 4.14, "PBE0": 4.52, "r2SCAN": 3.38, "r2SCAN_in_the_large_cell": 3.39}, "below_conduction_band_in_HSE06_eV": 1.33}], "parts_alone": {"Mg_Al": {"stable_charges_in_HSE06": [2, 1, 0, -1], "charge_transition_levels": [{"transition": "(+2/+1)", "above_valence_band_eV": {"HSE06": 0.13, "PBE0": 0.5}, "below_conduction_band_in_HSE06_eV": 5.34}, {"transition": "(+1/0)", "above_valence_band_eV": {"HSE06": 0.21, "PBE0": 0.58}, "below_conduction_band_in_HSE06_eV": 5.25}, {"transition": "(0/-1)", "above_valence_band_eV": {"HSE06": 0.3, "PBE0": 0.67}, "below_conduction_band_in_HSE06_eV": 5.17}]}, "v_O": {"stable_charges_in_HSE06": [2, 1, 0], "charge_transition_levels": [{"transition": "(+2/+1)", "above_valence_band_eV": {"HSE06": 3.53, "PBE0": 3.91, "r2SCAN": 2.73, "r2SCAN_in_the_large_cell": 2.75}, "below_conduction_band_in_HSE06_eV": 1.94}, {"transition": "(+1/0)", "above_valence_band_eV": {"HSE06": 3.92, "PBE0": 4.3, "r2SCAN": 3.17, "r2SCAN_in_the_large_cell": 3.17}, "below_conduction_band_in_HSE06_eV": 1.54}]}}, "states": [{"method": "HSE06", "charge": 2, "stable_for_fermi_levels_eV": [0.0, 0.13], "net_spin_μB": 1, "structure": "One Mg lies on a 6-fold site of Al, with 5 O at 1.90 to 2.07 Å. A 6-fold site of O is empty, 1.98 Å from the Mg. Its largest moments, in μB, are 0.52 on O and 0.34 on O.", "energy_eV": {"HSE06": -818.493}, "of_which_Kumagai_Oba_correction_eV": 0.167, "nearest_atoms": ["Mg -0.65 -0.48 0.57", "O -1.88 -1.42 1.68", "O -0.64 1.28 1.44", "O 0.97 -1.01 1.54", "O -1.98 0.18 -0.72", "O -0.22 -1.96 -0.80", "Al 2.21 1.16 -1.75", "O 2.07 2.49 -0.45", "O 0.74 1.96 -2.60", "O 3.20 0.15 -0.53", "O 1.84 -0.39 -2.70", "La -0.68 2.76 -0.57", "La 2.11 1.15 1.71", "La -0.72 -0.43 -2.87", "La 2.21 -2.07 -0.51", "La -0.61 -0.45 3.81", "La -3.28 1.13 1.61", "La -3.34 -1.98 -0.57", "La -0.59 -3.58 1.66", "O 0.81 -2.84 -2.68"], "next_state_found": {"method": "HSE06", "higher_by_eV": {"HSE06": 0.09}, "net_spin_μB": 1, "structure": "One Mg lies on a 6-fold site of Al, with 5 O at 1.90 to 1.99 Å. A 6-fold site of O is empty, 2.03 Å from the Mg. Its largest moments, in μB, are 0.54 on O and 0.23 on O."}}, {"method": "HSE06", "charge": 1, "stable_for_fermi_levels_eV": [0.13, 3.65], "net_spin_μB": 0, "structure": "One Mg lies on a 6-fold site of Al, with 5 O at 1.90 to 1.98 Å. A 6-fold site of O is empty, 2.01 Å from the Mg.", "energy_eV": {"HSE06": -818.359}, "of_which_Kumagai_Oba_correction_eV": 0.027, "nearest_atoms": ["Mg -0.66 -0.49 0.58", "O -1.92 -1.42 1.67", "O -0.31 -1.98 -0.67", "O 0.97 -0.97 1.58", "O -1.96 0.24 -0.72", "O -0.70 1.27 1.48", "Al 2.21 1.16 -1.76", "O 0.73 1.96 -2.57", "O 1.79 -0.42 -2.64", "O 2.15 2.54 -0.49", "O 3.20 0.17 -0.54", "La -0.67 2.78 -0.56", "La -0.68 -0.45 -2.84", "La 2.13 1.17 1.71", "La 2.12 -2.06 -0.57", "La -3.28 -1.96 -0.58", "La -0.60 -3.54 1.61", "La -0.60 -0.43 3.80", "La -3.27 1.13 1.60"]}, {"method": "HSE06", "charge": 0, "stable_for_fermi_levels_eV": [3.65, 4.14], "net_spin_μB": 1, "structure": "One Mg lies on a 6-fold site of Al, with 5 O at 1.96 to 1.98 Å. A 6-fold site of O is empty, 1.94 Å from the Mg. Its largest moments, in μB, are 0.20 on Al, 0.17 on Mg and 0.12 on La.", "energy_eV": {"HSE06": -814.714}, "of_which_Kumagai_Oba_correction_eV": 0, "nearest_atoms": ["Mg 0.73 0.32 -0.56", "O 2.22 0.92 -1.68", "O 1.93 -0.68 0.67", "O -0.65 1.26 -1.63", "O 0.44 -1.34 -1.60", "O 0.85 1.91 0.62", "Al -2.05 -1.29 1.70", "La -2.00 1.90 0.54", "O -0.52 -1.82 2.66", "O -1.77 -2.72 0.50", "O -2.11 0.31 2.70", "O -3.36 -0.59 0.55", "La 0.73 0.34 2.76", "La -2.01 -1.24 -1.68", "La 0.72 -2.80 0.54", "La 0.69 0.32 -3.79", "La 3.35 1.86 0.55", "La 0.69 3.39 -1.61", "La 3.38 -1.23 -1.62"]}, {"method": "HSE06", "charge": -1, "stable_for_fermi_levels_eV": [4.14, 5.46], "net_spin_μB": 0, "structure": "One Mg lies on a 6-fold site of Al, with 5 O at 1.99 to 2.02 Å. A 6-fold site of O is empty, 1.86 Å from the Mg.", "energy_eV": {"HSE06": -810.576}, "of_which_Kumagai_Oba_correction_eV": 0.097, "nearest_atoms": ["Mg 0.70 0.31 -0.53", "Al -1.94 -1.21 1.60", "O 2.03 -0.66 0.59", "O -0.63 1.29 -1.65", "O 0.49 -1.32 -1.67", "O 0.92 1.94 0.59", "O 2.21 0.94 -1.72", "La -1.94 1.87 0.53", "La 0.72 0.33 2.70", "La -1.95 -1.21 -1.64", "O -0.52 -1.85 2.72", "O -1.77 -2.77 0.51", "O -3.38 -0.58 0.52", "O -2.13 0.33 2.72", "La 0.73 -2.74 0.52", "La 0.72 0.33 -3.79", "La 3.38 -1.21 -1.63", "La 0.71 3.39 -1.63", "La 3.38 1.86 0.53"]}], "search": {"charges_tried": [-3, -2, -1, 0, 1, 2], "r2SCAN_relaxations_in_the_small_cell": 191, "r2SCAN_relaxations_in_the_main_cell": 9, "HSE06_relaxations": 7}, "host_crystal": {"lattice": "relaxed in r²SCAN", "primitive_cell_Å": ["-2.6840 1.5496 4.3700", "-2.6840 -1.5496 -4.3700", "0.0000 -3.0992 4.3700"], "atoms_Å": ["La -2.6840 -1.5496 -1.0925", "La -2.6840 -1.5496 5.4625", "Al 0.0000 0.0000 0.0000", "Al -2.6840 -1.5496 2.1850", "O -2.8458 0.0000 3.2775", "O -2.5221 -3.0992 1.0925", "O -3.9450 -2.4646 3.2775", "O -1.4229 -0.6346 1.0925", "O -1.2610 -2.1842 3.2775", "O -4.1069 -0.9150 1.0925"], "static_permittivity_in_r2SCAN_xx_yy_zz": [25.7, 25.7, 28.8], "supercells": {"small": {"atoms": 80, "nearest_image_Å": 10.7}, "main": {"atoms": 160, "nearest_image_Å": 13.1, "matrix": [[-1, 1, -1], [-1, 1, 3], [3, 1, -1]], "k_point": [0.23, -0.23, -0.25]}, "large": {"atoms": 330, "nearest_image_Å": 16.1}}}, "notes_on_the_results": {"notes_with_values_in_HSE06_unless_they_name_another_method": ["The search of Mg_Al–v_O went no further than +2, though its parts alone reach +4 in all, so near the valence band a level may be missing and the binding too weak."]}, "run_times": ["search of many r²SCAN relaxations, four at a time, in the small cell, 10 runs (79 to 80 atoms): 330 to 1,276 s each on 16 vCPUs (AMD EPYC, Intel Xeon).", "r²SCAN relaxation, in the main cell, 14 runs: 46 to 327 s each on 8 vCPUs (AMD EPYC, Intel Xeon).", "HSE06 band edges, in the primitive cell (10 atoms): 12 s on 32 vCPUs (AMD EPYC).", "r²SCAN band edges, in the primitive cell, 2 runs (10 atoms): 6 to 11 s each on 32 vCPUs (AMD EPYC).", "HSE06 relaxation, in the main cell, 8 runs: 6 to 26 s each on one H100.", "r²SCAN relaxation, in the large cell, 4 runs: 5 to 9 s each on one H100.", "PBE0 relaxation, in the main cell, 5 runs: 6 to 14 s each on one H100.", "PBE0 band edges, in the primitive cell (10 atoms): 12 s on 32 vCPUs (AMD EPYC).", "HSE06 band edges, in the primitive cell (10 atoms): 35 s on 16 vCPUs (Intel Xeon).", "PBE0 band edges, in the primitive cell (10 atoms): 26 s on 16 vCPUs (Intel Xeon)."]}